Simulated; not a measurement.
{"formula": "CeMnPuO6", "space_group": "P4_2nm", "property": "band gap", "method": {"name": "HSE06, without phonons or spin–orbit coupling", "program": "dft", "known_error": "We have no test on such magnets, and in our tests on four magnetic dioxides of actinides HSE06 missed the measured gap by 0.3 eV on average."}, "notes": ["The least direct gap is taken within one spin.", "Spin–orbit coupling, which is left out, splits a partly filled f shell, and may change this gap markedly.", "The remaining notes are on the crystal's structure and ground state.", "A partly filled 5f shell has several states in r²SCAN, and a calculation can end in one that is up to 0.1 eV per atom above the lowest, with another gap and another ranking of the magnetic orders.", "r²SCAN puts the filled 5f levels of plutonium too high and the empty ones too low, so the real gap may be much wider than r²SCAN's, as it was by 1.5 to 2 eV in our tests of three dioxides.", "r²SCAN+U can choose the wrong magnetic order, or give one to a crystal that really has none."], "caution": "The crystal's structure or ground state is in some doubt; see the notes after the results.", "structure": {"cell": {"a": 5.06, "c": 9.78}, "sites": [["Ce", "2a", 0, 0, 0], ["Mn", "2a", 0, 0, 0.327], ["Pu", "2a", 0, 0, 0.6568], ["O", "4c", 0.1768, 0.1768, 0.481], ["O", "4c", 0.1875, 0.1875, 0.8147], ["O", "4c", 0.1847, 0.1847, 0.1777]], "relaxed_in": "r²SCAN+U (U = 1 eV on Ce and 1.7 eV on Mn)", "starting_structure": "a calculated one from the Alexandria database"}, "values": {"band_gap_eV": 2.09, "gap_type": "indirect", "valence_top_at": "A", "conduction_bottom_at": "Γ", "least_direct_gap_eV": 2.28, "least_direct_gap_at": "A", "band_gap_with_spin_orbit_eV": null, "sizes_of_the_largest_moments_within_atomic_spheres_μB": {"Mn": 3.38, "Pu": 2.88, "O": 0.12}}, "ground_state": {"method": "r²SCAN+U", "program": "dft", "energy_above_hull_meV_per_atom": 192, "band_gap_eV": 0.68, "band_gap_with_spin_orbit_eV": 0.7, "magnetic_order": "ferromagnetic", "kind_of_order_is_decided_in_this_method": false}, "notes_on_the_results": {"notes": ["Both edges belong to the majority spin.", "HSE06 with spin–orbit coupling isn't set up here for magnets. The change that the coupling makes in r²SCAN+U would leave a gap of 2.11 eV, but what it does to this partly filled shell there needn't hold in HSE06.", "The remaining notes are on the crystal's structure and ground state.", "The ground state's moments on plutonium are the spins alone, without the orbital moments that spin–orbit coupling brings. The real moments on plutonium, and their order, may be quite different, or they may vanish.", "The gap depends on the magnetic order: on the k-points of the final runs in r²SCAN+U, an order with opposed spins at +6.5 meV per Mn or Pu atom has a gap about 0.3 eV wider than the given order's.", "A distortion to a lower symmetry strains the crystal by up to 0.4% and shifts atoms by up to 0.02 Å, which is averaged out in the structure that is given."]}, "run_times": {"this_property": ["HSE06 single point with band energies, 2 runs (18 atoms, 32 k-points, bands at 6 k-points, spin-polarised): 15 to 22 min each on 16 vCPUs (Intel Xeon).", "PBEsol+U single point, 2 runs (18 atoms, 8 k-points, spin-polarised): 53 s each on 4 vCPUs (Intel Xeon).", "PBEsol+U search for the lowest filling of the orbitals (18 atoms, 8 k-points, spin-polarised, light settings): 2.3 min on 4 vCPUs (Intel Xeon).", "Together these used 10 vCPU-hours."]}}